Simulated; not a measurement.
{"formula": "PbBiO(PO4)", "space_group": "P-1", "property": "band gap under pressure", "method": {"name": "r²SCAN, from cells of slightly less and more volume with the shape and atoms relaxed, at 0 K", "program": "dft", "known_error": "In our tests of r²SCAN on nine mostly stiff crystals without moments, the gap's dE/d ln V was on average 1.0 eV from the measured one and its dE/dP 7 meV per GPa, though a soft crystal's error per GPa can be many times that."}, "notes": ["The slopes leave out spin–orbit coupling, which can change them.", "The remaining notes are on the crystal's structure and ground state.", "With spin–orbit coupling a gap in r²SCAN is usually too narrow, so it needn't be nearer the real one than the gap without."], "caution": "Some of these results are doubtful; see the notes after them.", "values": {"gap_slope_with_pressure_meV_per_GPa": -19.1, "gap_slope_with_log_volume_eV": 0.8, "least_direct_gap_slope_with_log_volume_eV": null, "hydrostatic_bulk_modulus_GPa": 41.7}, "structure": {"cell": {"a": 5.894, "b": 6.939, "c": 6.992, "alpha": 106.97, "beta": 108.67, "gamma": 102.01}, "sites": [["Pb", "2i", 0.1634, 0.1181, 0.3257], ["Bi", "2i", 0.3863, 0.7293, 0.9464], ["P", "2i", 0.186, 0.6581, 0.3615], ["O", "2i", 0.0211, 0.2384, 0.6394], ["O", "2i", 0.0619, 0.42, 0.2024], ["O", "2i", 0.2604, 0.9941, 0.9619], ["O", "2i", 0.3414, 0.6695, 0.5912], ["O", "2i", 0.3737, 0.781, 0.2907]], "relaxed_in": "r²SCAN", "starting_structure": "a calculated one from the Materials Project"}, "ground_state": {"method": "r²SCAN", "program": "dft", "energy_above_hull_meV_per_atom": 0, "band_gap_eV": 3.9, "band_gap_with_spin_orbit_eV": 3.59, "magnetic_order": "none"}, "notes_on_the_results": {"notes": ["With 2% less and more volume (steps of 0.02 in ln V), and the shape and atoms relaxed, the pressure changes by +0.86 and −0.81 GPa, which is a bulk modulus of 41.7 GPa. Each 1% of volume changes a by 0.56%, b by 0.29% and c by 0.16%, and the angles too.", "The r²SCAN gap changes by −20 meV when squeezed and by +12 meV when stretched, so dE/d ln V is 0.80 eV and dE/dP is −19.1 meV per GPa. The two sides differ, so that slope is rough.", "The least direct gap changes by −17 meV when squeezed and by −53 meV when stretched. Those make no single slope. The squeezed side alone gives a dE/d ln V of 0.87 eV and the stretched side −2.67, and neither counts as a result.", "A slope of under 1 eV in the volume is within the method's error, so even its sign is unsure.", "The remaining notes are on the crystal's structure and ground state.", "Without spin–orbit coupling, a wide gap in r²SCAN of an oxide of Bi is typically within about 10% of the measured edge of absorption."]}, "run_times": {"this_property": ["r²SCAN relaxation in a fixed cell, 11 runs (16 atoms, 180 k-points): from 16 s (1 step) to 54 s (7 steps) on 16 vCPUs (AMD EPYC), summing to 6.6 min.", "r²SCAN single point with band energies, 3 runs (16 atoms, 48 k-points): from 9 s (bands at 80 k-points) to 10 s (bands at 72 k-points) on 16 vCPUs (AMD EPYC), summing to 28 s.", "Together these used 1.9 vCPU-hours."]}}